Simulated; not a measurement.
{"title": "A matched pair for the selective deposition of Mo: MoOF₄, with no inhibitor, on Mo(110) and on hydroxylated Si₃N₄", "precursor": "MoOF₄ [tetrafluorooxomolybdenum]", "co-reactant": "H₂ [hydrogen]", "series": ["Selective deposition: each precursor, with no inhibitor, on two surfaces. The first is bare Mo(110), and the second is β-Si₃N₄(0001) with 6.0 OH and 6.0 NH per nm²", "Selective deposition: MoOF₄ [tetrafluorooxomolybdenum], with no inhibitor, on two surfaces. The first is bare Mo(110), and the second is each member in turn"], "method": "Plane-wave PAW DFT, on periodic slabs. Learned potentials quenched any glass and proposed the poses and paths, and r²SCAN+rVV10 refined the lowest, so it gives the structures, bond lengths and charges. The other functionals' energies are single points on those structures, with hybrids only where the slab has a gap. A lower pose or path may exist, and only a few sorts of first reaction were searched.", "known_errors": "Such calculations failed our test of whether they predict a measured selectivity. A kinetic rule, which we fixed beforehand, turned their energies into a call of growth on one surface, on the other, or with no selectivity. It was right for 22 of 50 published cases (44%), where always saying “no selectivity” is right for 25. Of the 25 selective cases it got 6 and had 3 backwards, and it called 9 of the other 25 selective. Where all the functionals agreed it was right for 19 of 38. On 24 further cases it got 11, as does that same guess. This tests the slabs, the energies and that rule together, and says nothing of any one energy's accuracy. The simpler comparisons of rates that are given here weren't tested themselves, and neither they nor the methods' agreement should be read as a forecast of whether or where a film grows. Each surface is one small, ideal patch, which is taken to stay as it is. A rate is that of the most reactive site that was found, however scarce, so a face with few such sites can seem as reactive as one with many. Steps, grain boundaries, dirt, later reactions, the precursor's decomposition in the gas and the growth of nuclei are left out, so a ratio of first steps' rates isn't a film's selectivity. This method's transition states missed our check against measurements: r²SCAN+rVV10 put 18 of 19, mostly of small molecules on silicon and metals, lower against the gas than experiments do, and was off by 0.38 eV on average (76% of their mean size, or 3.7 decades in a rate at 250 °C), and rev-vdW-DF2 by 0.30 eV (59%). A second check judged r²SCAN+rVV10's mean errors by pass marks that we fixed beforehand. Its measurements are mostly of small molecules, and its desorptions mostly of weakly bound ones, near 200 K. The 55 free-energy barriers to desorption from metals were 22% off, mostly too high, which passes, but is no better than guessing one value for all (rev-vdW-DF2 was 30% off, mostly too low, and misses). Without Au and Ag r²SCAN+rVV10's error is 32%, which would miss. The 31 on bare oxides and graphite were 18% off, which passes (rev-vdW-DF2 was 29% off, and misses). The 20 prefactors of desorption were 1.5 decades off, mostly too high, which only just passes, but is no better than guessing one value for all. The 16 free-energy barriers to a first reaction on metals were 26% off, mostly too low, which misses (rev-vdW-DF2 was 26% off, mostly too low, and misses). The 14 free-energy barriers to a layer's decomposition on metals were 51% off, mostly too high, which misses, and is no better than guessing one value for all (rev-vdW-DF2 was 50% off, and misses). The worst was four times too high, in a perfect layer that left its fragments no free site, and 3 more layers gave no value. The 10 chances that a precursor reacts at a collision were 4.2 decades off, too high in 8, which misses, and is no better than guessing one value for all (rev-vdW-DF2 was 4.0 decades off, too high in 8, and misses). About half of those references are our estimates from the dose that saturates a face, whereas the calculation is for its best site. The 12 chances that H₂ or CH₄ reacts at a collision with a metal were 1.6 decades off, too high in 12, which passes (rev-vdW-DF2 was 1.0 decades off, too high in 10, and passes). The 43 full layers' densities were 27% off, which misses. On metals the outcome was right for 42 of 43 molecules that react on heating, and 18 of 27 that leave whole, which misses. Another 5 of its slowest cases hadn't ended. No rate was checked for a precursor of Mo, Ru or Hf, on a native oxide, or for any precursor on a layer. The hydroxylated Si₃N₄ slab isn't in its lowest form. The values here count from the slab as it was prepared, unless they say otherwise.", "definitions": "Energies are electronic ones, in eV, with no zero-point term. A binding energy, a top and a reaction energy count from the surface and the molecule apart, and are negative where they lie lower. A reaction's top is its highest saddle, or what stands in for one, and its products may lie higher still. Its barrier is that top above the whole molecule's bound state, as it's given. No barrier was searched between that state and the gas or a path's start, so the desorption barrier is taken as the binding's size. A reaction's values are those of the site where its path was followed, and its product may lie lower at another. A table of the fastest reaction's rates takes each method's own fastest at each temperature. A star marks what is bound to the surface, and ·H a molecule or ligand that has taken up a hydrogen.", "rates": {"about": "Rates are by transition-state theory, from each named method's energies on r²SCAN+rVV10's structures, with a value for each temperature. The spread is the range of the methods' logarithms. rev-vdW-DF2 and optB88-vdW are close kin, so their agreement shows little. Gases are ideal, with their translation, rigid rotation, symmetry number and spin. Calculated vibrations are r²SCAN+rVV10's harmonic ones, of the whole molecule and of the surface's light atoms that it engages. A small imaginary one counts as real, and any under 50 cm⁻¹ is raised to that. Estimated vibrations come from a rule of ours, which turns a gas's rigid motions into soft vibrations and is fitted to calculated ones, so their prefactors are only typical ones. On 919 calculated states, most of them outside that fit, it misses the free energy's thermal part by 12% on average (about 13-fold in a rate at 280 °C), and by far more with bulky ligands, so it's shifted to match a like calculated state where there is one. Where H₂ meets a precursor's fragment, the estimate for a top or an added product is instead the median of the like calculated ones, which misses those by 7% on average. Every site is taken to cover 0.2 nm², to match the calculated one, to ignore its neighbours and to trap each molecule that strikes it while it's empty. Desorption follows from that by detailed balance. “At once” marks a constant over kT/h, about 10¹³ s⁻¹, where this theory fails and no spread is given. A reaction's rate is how fast an unreacted site is converted for good, if that were its only reaction. A product can fall back until its by-product leaves, or until a further step uses it up, which is assumed to take a second. Only the time that a site spends unreacted is counted, so a rate can exceed that step's. An H atom that splits off an arriving molecule on a metal is assumed not to return. The rate includes the wait for a molecule, so it can't exceed the collisions, and methods that all reach that limit may still differ on the barrier. Tunnelling, other conformers and a weakly bound molecule's free gliding are left out, so the spread isn't the whole error. These are single steps on an ideal face, and not rates of growth.", "celsius": [250, 400, 550], "pressures_Pa": {"precursor": 10, "co-reactant": 100}}, "surfaces": {"Mo(110)": {"is": "bare Mo(110)", "work_function_eV": {"r²SCAN+rVV10": 4.74}}, "hydroxylated Si₃N₄": {"is": "β-Si₃N₄(0001) with 6.0 OH and 6.0 NH per nm²", "note": "The crystal's own narrow channels run straight through the slab, to its held back. Its lowest empty level lies at its back.", "slab's_band_edges_from_the_vacuum_eV": {"r²SCAN+rVV10": {"highest_filled": -6.61, "lowest_empty": -1.92}, "HSE06-D3(BJ)": {"highest_filled": -7.25, "lowest_empty": -2.17}}}}, "precursor_on_the_clean_surfaces": {"Mo(110)": {"cell": "1.12 nm², 64 atoms before the gas, 3×3 k-points and 570 eV", "whole_molecule": "No adsorbed state in which it stays whole is given.", "fastest_reaction_by_r²SCAN+rVV10_at_400_C": {"equation": "MoOF₄ → MoOF₃* + F*", "doubts": ["Some of these results are doubtful; see the notes after them."], "sort": "scission of its Mo–F bond", "bader_charge_of_the_gas's_atoms_at_its_end_e": -2.09, "reaction_energy_eV": {"r²SCAN+rVV10": -4.78, "rev-vdW-DF2": -4.22, "optB88-vdW": -4.32, "spread": "0.56 eV (12%)"}, "vibrations": "calculated", "notes_on_the_results": {"doubts": ["No barrier was found on the path to its product, so its rate is an upper limit.", "Its reaction energy is that of a lower form of the product, to which no way was calculated."]}}, "other_reactions": [{"equation": "MoOF₄ → MoF₄* + O*", "doubts": ["Some of these results are doubtful; see the notes after them."], "r²SCAN+rVV10": {"reaction_energy_eV": -5.01}, "notes_on_the_results": {"doubts": ["Another proposed path, which might be lower, came to nothing in DFT.", "One of its bonds parts where no saddle was located, so its saddle is that of another stage."]}}], "notes_on_the_results": {"doubts": ["No bound state of the whole molecule was found, as the poses that DFT relaxed reacted."]}}, "hydroxylated Si₃N₄": {"cell": "1.50 nm², 150 atoms before the gas, 1×1 k-points and 570 eV", "doubts": ["Some of these results are doubtful; see the notes after them."], "whole_molecule": {"held_by": "1 bond between its Mo and the face's O and 4 hydrogen bonds between its F and the face's H", "shortest_distances_Å": {"its Mo to the face's O": 1.94, "its F to the face's H": 1.71}, "its_most_stretched_bond": "Mo–F, by 11%", "bader_charge_of_the_bound_molecule_e": -0.33, "binding_energy_eV": {"r²SCAN+rVV10": -1.18, "rev-vdW-DF2": -0.94, "optB88-vdW": -1.17, "HSE06-D3(BJ)": -1.15, "ωB97M-V": -1.17, "spread": "0.24 eV (20%)"}, "vibrations": "calculated", "desorption": {"log10_prefactor_per_second_at_400_C": 16.9, "log10_rate_constant_per_second": {"r²SCAN+rVV10": [6.8, 9.1, 10.5], "rev-vdW-DF2": [9.1, 10.8, 11.9], "optB88-vdW": [6.9, 9.1, 10.5], "HSE06-D3(BJ)": [7.1, 9.3, 10.7], "ωB97M-V": [6.8, 9.1, 10.5], "spread": [2.3, 1.7, 1.4]}}}, "fastest_reaction_by_r²SCAN+rVV10_at_400_C": {"equation": "O–H* + MoOF₄ → O–MoOF₃* + HF", "doubts": ["Some of these results are doubtful; see the notes after them."], "sort": "exchange of its F with the face's O–H", "lengths_at_its_top_Å": {"O–H, parting": 1.13, "H–F, forming": 1.25, "Mo–O, forming": 2.1}, "reaction_energy_with_the_by_product_in_the_gas_eV": {"r²SCAN+rVV10": -0.32, "rev-vdW-DF2": -0.13, "optB88-vdW": -0.31, "HSE06-D3(BJ)": -0.44, "spread": "0.31 eV (97%)"}, "vibrations": "calculated and estimated", "log10_prefactor_per_second_at_400_C": 13.3, "notes_on_the_results": {"doubts": ["A constrained structure stands in for its transition state, so its rate is rough."]}}, "other_reactions": [{"equation": "N–H* + MoOF₄ → N–MoOF₃* + HF", "doubts": ["Some of these results are doubtful; see the notes after them."], "r²SCAN+rVV10": {"reaction_energy_with_the_by_product_in_the_gas_eV": 0.05}, "notes_on_the_results": {"doubts": ["Another proposed path, which might be lower, came to nothing in DFT.", "A path with a saddle 0.24 eV lower was passed over, for its poorer product or its other stages."]}}], "notes_on_the_results": {"doubts": ["One of the face's protons moved to, or well towards, another atom under the bound molecule. The binding includes that, and no barrier to it was searched for."]}}}, "co_reactant_on_the_clean_surface": {"Mo(110)": {"cell": "1.12 nm², 64 atoms before the gas, 3×3 k-points and 510 eV", "whole_molecule": {"held_by": "2 bonds between its H and the face's Mo", "shortest_distances_Å": {"its H to the face's Mo": 1.88}, "its_most_stretched_bond": "H–H, by 17%", "bader_charge_of_the_bound_molecule_e": -0.17, "binding_energy_eV": {"r²SCAN+rVV10": -0.5, "rev-vdW-DF2": -0.4, "optB88-vdW": -0.35, "spread": "0.15 eV (30%)"}, "vibrations": "calculated", "desorption": {"log10_prefactor_per_second_at_400_C": 14.4, "log10_rate_constant_per_second": {"r²SCAN+rVV10": [10.2, 11.2, 11.7], "rev-vdW-DF2": [11.1, 11.9, 12.3], "optB88-vdW": [11.6, 12.3, 12.6], "spread": [1.4, 1.1, 0.9]}}}, "fastest_reaction_by_r²SCAN+rVV10_at_400_C": {"equation": "H₂ → H* + H*", "doubts": ["Some of these results are doubtful; see the notes after them."], "sort": "scission of its H–H bond", "lengths_at_its_top_Å": {"H–H, parting": 1.06}, "bader_charge_of_the_gas's_atoms_at_its_end_e": -0.98, "barrier_eV": {"r²SCAN+rVV10": 0.05, "rev-vdW-DF2": 0.07, "optB88-vdW": 0.08, "spread": "0.03 eV"}, "top_eV": {"r²SCAN+rVV10": -0.45, "rev-vdW-DF2": -0.34, "optB88-vdW": -0.27, "spread": "0.18 eV (40%)"}, "reaction_energy_eV": {"r²SCAN+rVV10": -1.62, "rev-vdW-DF2": -1.41, "optB88-vdW": -1.33, "spread": "0.29 eV (18%)"}, "vibrations": "calculated", "log10_prefactor_per_second_at_400_C": 13.0, "notes_on_the_results": {"doubts": ["By r²SCAN+rVV10 at 400 °C its H could return within a second, so its rate holds only if that H is carried off."]}}, "log10_rate_of_the_fastest_reaction_per_site_per_second": {"r²SCAN+rVV10": [6.2, 6.2, 6.1], "rev-vdW-DF2": [6.2, 6.1, 6.0], "optB88-vdW": [6.2, 6.0, 5.9], "spread": [0.0, 0.2, 0.2]}}}, "co_reactant_on_what_the_precursor_leaves_at_250_C": {"hydroxylated Si₃N₄": {"cell": "1.50 nm², 154 atoms before the gas, 1×1 k-points and 570 eV", "whole_molecule": {"held_by": "no bond or hydrogen bond, going by distances", "shortest_distances_Å": {"its H to the face's H": 2.08}, "bader_charge_of_the_bound_molecule_e": 0.01, "binding_energy_eV": {"r²SCAN+rVV10": -0.1, "rev-vdW-DF2": -0.1, "optB88-vdW": -0.12, "HSE06-D3(BJ)": -0.12, "spread": "0.02 eV (20%)"}, "vibrations": "calculated", "desorption": {"log10_rate_constant_per_second": {"r²SCAN+rVV10": ["at once", "at once", "at once"], "rev-vdW-DF2": ["at once", "at once", "at once"], "optB88-vdW": ["at once", 13.1, 13.1], "HSE06-D3(BJ)": ["at once", "at once", 13.1]}}}, "fastest_reaction_by_r²SCAN+rVV10_at_400_C": {"equation": "MoOF₃* + H₂ → MoHOF₂* + HF", "sort": "transfer of its hydrogen to the fragment's F", "lengths_at_its_top_Å": {"H–H, parting": 0.99, "H–F, forming": 1.19, "Mo–H, forming": 1.91}, "barrier_eV": {"r²SCAN+rVV10": 1.64, "rev-vdW-DF2": 1.53, "optB88-vdW": 1.61, "HSE06-D3(BJ)": 1.61, "spread": "0.11 eV (7%)"}, "top_eV": {"r²SCAN+rVV10": 1.54, "rev-vdW-DF2": 1.44, "optB88-vdW": 1.49, "HSE06-D3(BJ)": 1.49, "spread": "0.10 eV (6%)"}, "reaction_energy_with_the_by_product_in_the_gas_eV": {"r²SCAN+rVV10": 1.6, "rev-vdW-DF2": 1.41, "optB88-vdW": 1.51, "HSE06-D3(BJ)": 1.2, "spread": "0.40 eV (25%)"}, "the_same_with_the_product_settled_to_a_lower_form_which_the_rates_do_not_use_eV": {"r²SCAN+rVV10": 1.47, "rev-vdW-DF2": 1.37, "optB88-vdW": 1.45, "HSE06-D3(BJ)": 1.14, "spread": "0.33 eV (22%)"}, "desorption_barrier_of_the_by_product_eV": {"r²SCAN+rVV10": 0.74, "rev-vdW-DF2": 0.6, "optB88-vdW": 0.65, "HSE06-D3(BJ)": 0.57, "spread": "0.17 eV (23%)"}, "vibrations": "calculated", "log10_prefactor_per_second_at_400_C": 10.6}, "log10_rate_of_the_fastest_reaction_per_site_per_second": {"r²SCAN+rVV10": [-11.8, -8.4, -6.3], "rev-vdW-DF2": [-10.8, -7.7, -5.6], "optB88-vdW": [-11.3, -8.0, -6.0], "HSE06-D3(BJ)": [-11.4, -8.1, -6.0], "spread": [1.0, 0.7, 0.7]}, "other_reactions": [{"equation": "MoOF₃* + H₂ → MoHF₃(OH)*", "doubts": ["Some of these results are doubtful; see the notes after them."], "r²SCAN+rVV10": {"top_eV": 2.14, "reaction_energy_eV": 1.19}, "notes_on_the_results": {"doubts": ["At 400 °C its product mostly falls back.", "Its reaction energy is that of a lower form of the product, to which no way was calculated."]}}]}}, "comparison": {"about": "These are calculated steps on ideal slabs, and no forecast of whether or where a film grows, even where the methods agree. A rule that we built on such steps called 22 of 50 published cases of selective deposition rightly (44%), where always saying “no selectivity” gets 25. What follows comes from the same states as the rates above. The precursor's uptake is how often an empty site gains it for at least a second. Where the bound molecule stays that long, every collision is assumed to count, less any that a calculated saddle before that state turns back. Otherwise it's the collisions times the chance of its likeliest reaction that leaves its central atom there. It has a range where a product can fall back or carry that atom off, or where the whole molecule, if it ignored its neighbours, would fill most sites but leaves within a second, as the further step that uses that state up takes a second or no time. Where r²SCAN+rVV10 has a by-product leave within that second, its calculated exit is the further step, and gives no range.", "log10_of_the_precursor's_uptake_on_Mo(110)_over_that_on_hydroxylated Si₃N₄": {"r²SCAN+rVV10": [4.8, 4.5, 4.3], "rev-vdW-DF2": [6.5, 5.9, 5.4], "optB88-vdW": [4.7, 4.4, 4.3], "spread": [1.8, 1.5, 1.1]}, "at_400_C": "By r²SCAN+rVV10, on Mo(110) the precursor is taken up by reacting (MoOF₄ → MoOF₃* + F*), at about 10^4 s⁻¹. On Mo(110) DFT didn't search for a barrier on the way to that path's start, so the rate may be too high. On hydroxylated Si₃N₄ the precursor is taken up by reacting (O–H* + MoOF₄ → O–MoOF₃* + HF), at very roughly 10^0 s⁻¹. On hydroxylated Si₃N₄ the top is no saddle, so the rate is rough. Its calculated uptake is at least tenfold faster on Mo(110) by all 3 methods."}, "run_times": {"about": "Measured hours of all the calculations that this pair draws on, most of which other records share. A card is a GPU.", "programs": ["dft", "dft", "PET-MAD-S 1.6.0", "simple-dftd3 1.7"], "r²SCAN+rVV10": {"core_hours": 486.17}, "rev-vdW-DF2": {"core_hours": 32.27}, "optB88-vdW": {"core_hours": 43.23}, "HSE06-D3(BJ)": {"core_hours": 44.58, "card_hours": 0.01}, "ωB97M-V": {"core_hours": 6.07}, "searches, and other runs": {"core_hours": 359.62, "card_hours": 0.22}}}